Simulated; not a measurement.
{"formula": "La2Al4O9", "space_group": "Pbam", "property": "refractive index and optical absorption", "method": {"name": "r²SCAN by independent particles, moved to HSE06's gap, without excitons, local fields, phonons or spin–orbit coupling", "program": "dft", "known_error": "In our tests on 54 crystals with direct gaps over 1.2 eV, it missed the refractive index measured below the gap by 3% on average, while Abbe numbers were about a quarter too high, and absorption near the edge was often only half the measured."}, "notes": ["r²SCAN misplaces the f levels of La, so the transitions from or to them are unreliable.", "The remaining notes are on the crystal's structure and ground state.", "The gap in r²SCAN is typically 20 to 30% too narrow, by our tests."], "structure": {"cell": {"a": 7.639, "b": 8.395, "c": 5.666}, "sites": [["La", "4g", 0.1489, 0.325, 0], ["Al", "4e", 0, 0, 0.2588], ["Al", "4h", 0.1425, 0.6612, 0.5], ["O", "2d", 0, 0.5, 0.5], ["O", "4g", 0.1533, 0.0514, 0], ["O", "4h", 0.1479, 0.0727, 0.5], ["O", "8i", 0.103, 0.782, 0.2499]], "relaxed_in": "r²SCAN", "starting_structure": "a calculated one from the Materials Project"}, "values": {"refractive_index_at_long_wavelengths": 1.84, "electronic_permittivity": 3.38, "refractive_index_at_589_nm": 1.86, "refractive_index_at_589_nm_by_polarisation": {"along a": 1.89, "along b": 1.89, "along c": 1.82}, "birefringence_at_long_wavelengths": 0.067, "birefringence_at_589_nm": 0.071, "abbe_number": 45, "onset_of_direct_absorption_at_1_per_μm_eV": 5.38, "onset_above_band_gap_eV": 0.09, "onset_of_direct_absorption_at_10_per_μm_eV": 5.89, "direct_absorption_at_589_nm_per_μm": 0, "efficiency_of_an_ideal_solar_cell_0.5_μm_thick_by_direct_absorption_percent": 0.0}, "ground_state": {"method": "r²SCAN", "program": "dft", "energy_above_hull_meV_per_atom": 115, "magnetic_order": "none"}, "notes_on_the_results": {"notes": ["Every transition is moved up by 0.97 eV, which makes the least direct gap 5.35 eV, as in HSE06. The band gap in HSE06 is 5.30 eV, and without phonons nothing is absorbed between the two.", "The transition across r²SCAN's least direct gap, at Γ, is weak: its Kane energy 2|p|²/m is 0.41 eV, as a mean over polarisations (0.56 along a, 0.68 along b and 0.00 along c). That is summed over the 2 transitions within about 0.03 eV of the lowest. The first transition at that point whose mean Kane energy is 1 eV or more lies 0.39 eV higher.", "Some polarisation reaches 1 per μm at 5.37 eV, and at 5.48 eV all of them do, a spread of 0.11 eV. By axis, it is first reached at 5.37 eV along a, 5.38 eV along b and 5.48 eV along c.", "Up to 12 eV, the mean ε₂, smoothed, has peaks of 3.0 at 7.5 eV and 3.9 at 10.3 eV.", "The onsets share the error of HSE06's gap. In our tests on crystals other than halides to which it gave 4 to 6 eV, HSE06 missed 14 measured band gaps by 0.4 eV on average, nearly always too narrow, and 28 edges of absorption by as much, either way."]}, "run_times": {"this_property": ["HSE06 single point with band energies (30 atoms, 16 k-points, bands at 3 k-points): 24 s on 16 vCPUs (AMD EPYC).", "r²SCAN single point with independent-particle optics, 2 runs (30 atoms, 48 k-points): 36 s (1 k-point for the optics, 97 empty bands) and 8.8 min (130 empty bands) on 4 vCPUs (AMD EPYC).", "Together these used 44 vCPU-minutes."]}}